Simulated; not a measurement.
{"guest": "S", "face": "NiAl(100)", "about": "S in place of Al, from the face inwards. That bears on whether it gathers at the face of a growing film of NiAl, or is buried in it. The face was cut from the crystal with a = 2.88 Å, with Al outermost.", "method": "Plane-wave PAW DFT in VASP 6.6.1, with its usual datasets at 450 eV. rev-vdW-DF2 made the structures, from the proposals of the learned potential PET-MAD. RPBE, BEEF-vdW and r²SCAN+rVV10 are single points on those, with all lengths scaled to each one's own lattice. The face is an ideal one, in a small cell with no other defect, and energies are electronic unless they say otherwise. The slab is Al40Ni32, 11.5 Å thick with its lowest 24 atoms held, in a cell of 0.66 nm² by 25 Å. Its k-mesh is 3×3 for structures and 4×4 shifted for energies, which are extrapolated from a Gaussian smearing of 0.2 eV, and have a dipole correction. The slab's runs have no spin, and each state was tested for a magnet from one start in rev-vdW-DF2. Against rev-vdW-DF2's, lengths are +1.3% in RPBE, +0.7% in BEEF-vdW, -0.7% in r²SCAN+rVV10. The guest is counted from H2S less H2, in the gas, and the atom that it replaces from solid Al, which needn't be in equilibrium with this compound.", "search": "One Al atom was replaced in each of 3 of its planes. At each site, PET-MAD relaxed 32 starts up to 1.5 Å off the site, and DFT the lowest one or two that stayed within 2.4 Å of it and left the other atoms on theirs. Any structure in which whole planes of the film had slid was set aside, even if lower, since these values are for the unfaulted film. The guest may be lower between the atoms, on top of the face, or where a neighbour has filled the site, none of which is sought here, and nor is any barrier.", "known_errors": ["Our check against measurements, mostly quoted ones, had only lone atoms in pure metals, with no halogen and only two on a lattice site. It added the interstitials' zero-point energies. For the deepest H's energy against the enthalpy of solution in the bulk, in 14 cases (H), rev-vdW-DF2 was off by a mean 0.11 eV (24% of their mean size), and by 21% in the changes between them, which met our mark. The first figure is 42% in RPBE, 52% in BEEF-vdW and 23% in r²SCAN+rVV10. For the face's state against the deepest, beside the enthalpy of segregation, in 15 cases (C, S, Si and H), rev-vdW-DF2 was off by a mean 0.29 eV (23% of their mean size), and by 56% in the changes between them, which missed our mark. The first figure is 25% in RPBE, 25% in BEEF-vdW and 30% in r²SCAN+rVV10. Those on a lattice site were off by 0.70 eV (50%) and 0.75 eV (79%), against measurements that we had marked beforehand as weak.", "In random samples, the differences between a case's states and tops moved by a mean 0.01 eV (1% of their mean size) and at most 0.10 eV, in 174 cases, with two more k-points each way in rev-vdW-DF2. Lone atoms' formation energies then moved by a mean 0.01 eV (1% of their mean size) and at most 0.14 eV, in 171 cases. The Bader charges' grid wasn't tested.", "Our DFT code, a second code with its own datasets, differed on the energies between states and tops by a mean 0.02 eV (1% of their mean size) and at most 0.14 eV, in 122 cases, and in r²SCAN+rVV10 by a mean 0.02 eV (1% of their mean size) and at most 0.15 eV, in 122 cases. It didn't repeat the formation energies.", "On lattice sites, a larger slab moved those differences in rev-vdW-DF2 by a mean 0.11 eV (13% of their mean size) and at most 0.53 eV, in 18 cases, and the formation energies by a mean 0.09 eV (5% of their mean size) and at most 0.59 eV, in 20 cases.", "Between the atoms, a larger slab moved those differences in rev-vdW-DF2 by a mean 0.08 eV (4% of their mean size) and at most 0.37 eV, in 9 cases, and the formation energies by a mean 0.05 eV (4% of their mean size) and at most 0.20 eV, in 9 cases.", "With three times the starts, on the same potential, 1 of 119 states and 1 of 15 tops were new or over 0.05 eV lower."], "sites": [{"site_under_the_outermost_atoms_Å": 0.0, "the_guest_lies": "in the site", "formation_energy_eV": {"rev-vdW-DF2": 0.05, "RPBE": 0.56, "BEEF-vdW": 0.24, "r²SCAN+rVV10": 0.28, "range": "0.51 eV, 181% of their mean size", "signs": "agree"}, "energy_over_that_at_5.7_Å_eV": {"rev-vdW-DF2": -2.3, "RPBE": -2.4, "BEEF-vdW": -2.45, "r²SCAN+rVV10": -2.62, "range": "0.32 eV, 13% of their mean size", "signs": "agree"}, "in_rev-vdW-DF2": {"move_off_the_site_Å": 0.18, "height_over_the_clean_face's_outermost_atoms_Å": -0.18, "nearest_neighbours_Å": {"Ni": [2.3, 2.3, 2.31, 2.31], "Al": [2.7]}, "bader_charge_e": -0.77, "largest_move_of_a_film_atom_Å": 0.11, "it_and_its_neighbours_Å": "S 0.00 0.00 -0.18; Ni -2.01 0.00 -1.29; Ni 0.00 -2.02 -1.29; Ni 0.02 2.01 -1.30; Ni 2.02 0.01 -1.30; Al 0.00 0.00 -2.88"}}, {"site_under_the_outermost_atoms_Å": 2.9, "the_guest_lies": "in the site", "formation_energy_eV": {"rev-vdW-DF2": 1.74, "RPBE": 2.37, "BEEF-vdW": 2.17, "r²SCAN+rVV10": 2.35, "range": "0.63 eV, 29% of their mean size", "signs": "agree"}, "energy_over_that_at_5.7_Å_eV": {"rev-vdW-DF2": -0.6, "RPBE": -0.59, "BEEF-vdW": -0.52, "r²SCAN+rVV10": -0.55, "range": "0.08 eV, 14% of their mean size", "signs": "agree"}, "in_rev-vdW-DF2": {"move_off_the_site_Å": 0.45, "height_over_the_clean_face's_outermost_atoms_Å": -3.3, "nearest_neighbours_Å": {"Ni": [2.25, 2.25, 2.25, 2.25], "Al": [2.48, 2.55]}, "bader_charge_e": -0.98, "largest_move_of_a_film_atom_Å": 0.82, "it_and_its_neighbours_Å": "S 0.00 0.00 -3.30; Ni 2.03 -0.01 -4.28; Ni -0.01 2.03 -4.28; Ni -2.02 0.01 -4.28; Ni 0.01 -2.03 -4.28; Al 0.00 0.00 -0.82; Al 0.00 0.00 -5.85"}}, {"site_under_the_outermost_atoms_Å": 5.7, "the_guest_lies": "in the site", "formation_energy_eV": {"rev-vdW-DF2": 2.35, "RPBE": 2.96, "BEEF-vdW": 2.68, "r²SCAN+rVV10": 2.91, "range": "0.61 eV, 22% of their mean size", "signs": "agree"}, "in_rev-vdW-DF2": {"move_off_the_site_Å": 0.04, "height_over_the_clean_face's_outermost_atoms_Å": -5.74, "nearest_neighbours_Å": {"Ni": [2.44, 2.45, 2.46, 2.47, 2.49, 2.5, 2.5, 2.52], "Al": [2.87, 2.89, 2.91, 2.93, 2.95, 2.95]}, "bader_charge_e": -0.67, "largest_move_of_a_film_atom_Å": 0.06, "it_and_its_neighbours_Å": "S 0.00 0.00 -5.74; Ni -2.00 0.02 -7.13; Ni -1.99 0.02 -4.30; Ni 0.03 -2.02 -7.13; Ni 0.03 -2.01 -4.30; Ni 0.03 2.05 -7.14; Ni 0.03 2.04 -4.29; Ni 2.07 0.02 -7.14; Ni 2.06 0.02 -4.29; Al 0.03 0.02 -8.60; Al -2.03 -2.05 -5.72; Al -2.03 2.08 -5.72; Al 2.10 -2.04 -5.71; Al 0.03 0.02 -2.79; Al 2.09 2.07 -5.71"}}], "doubts": ["Some of these results are doubtful; see the notes after them."], "notes_on_the_results": {"doubts": ["The clean slab may be a magnet, as its test with spin gave no usable energy.", "The state at 0.0 Å isn't the lowest that was found. A structure with the guest over 2.4 Å from the site lies 1.53 eV lower, in rev-vdW-DF2 on the structures' mesh, and such structures weren't sought for themselves.", "The state at 2.9 Å may be a magnet, as its test with spin gave no usable energy."]}, "run_times": ["rev-vdW-DF2 single points on a crystal at several volumes in VASP, 2 runs (1 to 2 atoms): 364 to 381 s each on 16 vCPUs (AMD EPYC).", "RPBE single points on a crystal at several volumes in VASP, 2 runs (1 to 2 atoms): 19 to 28 s each on 16 vCPUs (AMD EPYC).", "BEEF-vdW single points on a crystal at several volumes in VASP, 2 runs (1 to 2 atoms): 347 to 385 s each on 16 vCPUs (AMD EPYC).", "r²SCAN+rVV10 single points on a crystal at several volumes in VASP, 2 runs (1 to 2 atoms): 86 to 100 s each on 16 vCPUs (AMD EPYC).", "a search with the learned potential PET-MAD, 4 runs (72 atoms): 37 to 109 s each on 16 vCPUs (AMD EPYC, Intel Xeon).", "rev-vdW-DF2 relaxation of a slab in VASP, with the learned potential PET-MAD choosing the steps, 6 runs (72 atoms): 341 to 1,241 s each on 16 vCPUs (AMD EPYC, Intel Xeon).", "rev-vdW-DF2 single point on a slab in VASP, with Bader's charges by critic2, 4 runs (72 atoms): 379 to 515 s each on 16 vCPUs (AMD EPYC, Intel Xeon).", "RPBE, BEEF-vdW and r²SCAN+rVV10 single points on a slab in VASP, 4 runs (72 atoms): 1,495 to 3,561 s each on 16 vCPUs (AMD EPYC, Intel Xeon).", "rev-vdW-DF2 test for spin in VASP, 4 runs (72 atoms): 5,121 to 8,758 s each on 16 vCPUs (AMD EPYC, Intel Xeon).", "rev-vdW-DF2 relaxation of a molecule, and its single points in four functionals, in VASP, 2 runs (2 to 3 atoms): 132 to 206 s each on 16 vCPUs (AMD EPYC)."]}